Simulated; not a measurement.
{"formula": "SrCuPaS4", "space_group": "P2_1/m", "property": "band gap", "method": {"name": "HSE06, without phonons or spin–orbit coupling, but for the values that name the coupling", "program": "dft", "known_error": "In our three tests on gaps that end in an empty f level, HSE06 without spin–orbit coupling lay 0 to 1.1 eV above the measured optical gap."}, "notes": ["HSE06's band edges were sought on its k-mesh, at points where the ground state's bands lie at or near their edges, and where its own levels pointed to a narrower gap. So a place that symmetry doesn't fix is usually taken from those bands, and is only rough.", "The change that spin–orbit coupling makes to the gap is from HSE06 made self-consistent with it.", "Coordinates of k are in the reciprocal axes of the conventional cell.", "The remaining notes are on the crystal's structure and ground state.", "Few compounds of Pa have been made, so a missing competing phase is likelier than usual."], "values": {"band_gap_eV": 1.31, "gap_type": "indirect", "valence_top_at": "near k = (0.32, 0, −0.35)", "conduction_bottom_at": "zone-boundary point k = (0.5, 0, 0)", "least_direct_gap_eV": 1.37, "least_direct_gap_at": "near k = (0.28, 0, −0.01)", "band_gap_with_spin_orbit_eV": 1.23, "least_direct_gap_with_spin_orbit_eV": 1.28}, "structure": {"cell": {"a": 6.284, "b": 6.403, "c": 8.087, "beta": 107.93}, "sites": [["Sr", "2e", 0.2426, 0.25, 0.0552], ["Cu", "2e", 0.7698, 0.25, 0.6745], ["Pa", "2e", 0.2351, 0.25, 0.5585], ["S", "2e", 0.5427, 0.25, 0.4016], ["S", "2e", 0.5655, 0.25, 0.8593], ["S", "4f", 0.0225, 0.513, 0.7203]], "relaxed_in": "r²SCAN", "starting_structure": "a calculated one from the Alexandria database"}, "ground_state": {"method": "r²SCAN", "program": "dft", "energy_above_hull_meV_per_atom": 22, "band_gap_eV": 0.73, "band_gap_with_spin_orbit_eV": 0.54, "magnetic_order": "none"}, "notes_on_the_results": {"notes": ["The coupling changes the ground state's gap by at most a third, and on average narrows its direct gaps by under a third of the least one, so the bands are taken not to be inverted by it."]}, "run_times": {"this_property": ["HSE06 single point with band energies, 3 runs (14 atoms, bands at 10 k-points): from 2.7 min (18 k-points) to 6.3 min (60 k-points) on 16 vCPUs (Intel Xeon), summing to 13 min.", "HSE06+SOC single point with band energies (14 atoms, 30 k-points, bands at 4 k-points): 11 min on 32 vCPUs (Intel Xeon).", "Together these used 9.1 vCPU-hours."]}}